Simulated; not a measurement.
{"formula": "CuSn2Sb3", "space_group": "Cc", "property": "surface energy and work function", "of": {"face": "(1 1 0)", "terminations": ["half a plane of Sb, with Cu at 0.31 Å beneath it as cut", "half a plane of Sb, with Sn at 0.77 Å beneath it as cut"]}, "method": {"name": "r²SCAN+rVV10 on a slab", "program": "dft", "known_error": "In our r²SCAN tests, work functions were 0.2 eV too low on average and up to 0.7 (37 faces of 16 crystals), and five elements' mean surface energies within 21% of measurement; compounds' are untested."}, "notes": ["The surface stress is rough: in our test on one face of a metal, it went from 0.8 to 1.9 N/m with the mesh and the thickness.", "The cut leaves half of one plane on each side, and a face that ends in a whole plane can have very different values.", "The cut breaks 4.3 Cu–Sb (2.52 to 2.54 Å) and 4.3 Sn–Sb (2.83 to 2.86 Å) bonds per nm², for the two new faces together.", "The slab's two sides differ, so its energy and stress are their means, and any pair of numbers is in the order of the terminations.", "The slab is bare and stoichiometric. A learned potential (PET-OMat) chose its cut and starting positions, from which r²SCAN+rVV10 relaxed it, with its middle held. A reconstruction may have been missed, and no other thickness was tried.", "The values leave out spin–orbit coupling."], "caution": "Some of these results are doubtful; see the notes after them.", "structure": {"cell": {"a": 7.728, "b": 13.352, "c": 7.716, "beta": 109.68}, "sites": [["Cu", "4a", 0, 0.0805, 0], ["Sn", "4a", 0.0046, 0.2453, 0.5131], ["Sn", "4a", 0.023, 0.4178, 0.0136], ["Sb", "4a", 0.3488, 0.0826, 0.1227], ["Sb", "4a", 0.3939, 0.2642, 0.6215], ["Sb", "4a", 0.4093, 0.4332, 0.1558]], "relaxed_in": "r²SCAN+rVV10", "starting_structure": "a calculated one from the Alexandria database", "slab": {"atoms": 48, "thickness_A": 12.8, "surface_cell": {"a": 7.72, "b": 15.43, "gamma": 80.3}}}, "values": {"mean_surface_energy_J_per_m2": 0.69, "work_function_eV": [4.66, 4.78], "mean_tensile_surface_stress_averaged_over_directions_N_per_m": 1.4, "outer_atoms_move_out_from_slab_middle_A": [{"Sb": -0.15}, {"Sb": -0.35}]}, "ground_state": {"method": "r²SCAN+rVV10", "program": "dft", "energy_above_hull_meV_per_atom": 39, "magnetic_order": "none"}, "notes_on_the_results": {"notes": ["Relaxing forms new Cu–Sn bonds of 2.68 Å.", "It moves Cu atoms by up to 2.7 Å, so the values are of a face that has rearranged, and may no longer end as it was cut.", "Another cut of this face gives 0.69 J/m², as the mean of its two sides."]}, "run_times": {"this_property": ["The learned potential PET-OMat, first guess at the structure, which DFT may not use (12 atoms): 12 s on 4 vCPUs (AMD EPYC).", "The learned potential PET-OMat, screening and relaxations of candidate slabs, 4 runs (at most 112 atoms): from 53 s (1 face) to 6.7 min (14 faces) on 16 vCPUs, summing to 10 min.", "r²SCAN+rVV10 relaxation in a fixed cell (24 atoms, 25 k-points, cell with vacuum, 6 steps): 97 s on 16 vCPUs (AMD EPYC).", "r²SCAN+rVV10 single point (24 atoms, 64 k-points, cell with vacuum): 2.1 min on 16 vCPUs (AMD EPYC).", "r²SCAN+rVV10 single point (12 atoms, 576 k-points): 6.0 min on 4 vCPUs (AMD EPYC 7R13).", "r²SCAN+rVV10 single point (12 atoms, 490 k-points): 5 s on one H100 GPU.", "r²SCAN+rVV10 relaxation in a fixed cell, 4 runs (cell with vacuum): from 85 s (24 atoms, 25 k-points, 6 steps) to 9.2 min (48 atoms, 15 k-points, 11 steps) on 16 vCPUs (Intel Xeon), summing to 15 min.", "r²SCAN+rVV10 single point, 6 runs: from 55 s (24 atoms, 49 k-points, cell with vacuum) to 5.8 min (48 atoms, 28 k-points, cell with vacuum) on 16 vCPUs (Intel Xeon), summing to 15 min.", "Together these used 12 vCPU-hours and 5 s of an H100.", "These runs were for 5 cuts of its faces together."]}}